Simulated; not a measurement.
{"formula": "Ba3Pd4Cu4", "space_group": "I-43m", "property": "orbital make-up of the electronic states", "method": {"name": "r²SCAN, with Löwdin's projections of the states", "program": "our DFT code", "known_error": "In our tests on 61 crystals, our DFT code and VASP agreed within 0.05 eV on a centre and 1 point on a share nine times in ten, but another choice of orbitals often changes a share by 10 to 60% of itself, and typically moves a centre by 0.1 eV, or by 0.3 for an early metal's d and 0.7 for a metal's p."}, "notes": ["Our DFT code projects the states on free atoms' orbitals, made orthogonal by Löwdin's method, and our own script averages over energy, so counts and shares are approximate.", "A shell's centre is the mean energy of the middle 80% of its filled states, over all its element's atoms, and its marks are the means around their 10% and 90% points. Its count includes its share of the bonds, so a formally empty shell has one too.", "Energies are from the Fermi level, and states are counted down to −12 eV, or −17 for Ba 5p. A shell may have gaps between its marks, so its centre is a mean and needn't be a level. Weight in a distant band can pull a mark far out, and the centre too.", "Densities of states are of both spins, and are converged to about 5%, except beside narrow peaks and in dips. Those at the Fermi level are averaged over about 0.1 eV, so beside a steep edge they take in its tail.", "The empty d shell of Ba is projected on for the shares, and not for the counts.", "The d shell of Ba is wide enough to take in part of the neighbours' states, so its weight at the Fermi level can be too high.", "These states are calculated without spin–orbit coupling, which would split Ba 5p."], "caution": "Some of these results are doubtful; see the notes after them.", "values": {"filled_shells": {"Ba 5p": {"electrons_per_atom": 6.0, "centre_eV": -13.75, "lower_mark_eV": -14.1, "upper_mark_eV": -13.3}, "Pd 4d": {"electrons_per_atom": 9.6, "centre_eV": -2.68, "lower_mark_eV": -4.2, "upper_mark_eV": -1.1}, "Cu 3d": {"electrons_per_atom": 9.8, "centre_eV": -2.3, "lower_mark_eV": -3.3, "upper_mark_eV": -1.3}}, "states_at_the_fermi_level_per_eV_per_atom": 0.13, "mean_states_per_eV_per_atom_in_ranges_from_the_fermi_level": {"−1.5 to 0 eV": 1.06, "−0.3 to 0 eV": 0.2, "0 to 0.3 eV": 0.081, "0 to 1.5 eV": 0.44}, "shares_at_the_fermi_level_percent": {"Ba 5d": 30, "Pd 4d": 12, "Cu 3d": 8, "the rest": 50}, "states_at_the_fermi_level_per_eV_per_atom_of_its_element": {"Ba 5d": 0.14, "Pd 4d": 0.042, "Cu 3d": 0.028}}, "structure": {"cell": {"a": 7.876}, "sites": [["Ba", "6b", 0, 0.5, 0.5], ["Pd", "8c", 0.1265, 0.1265, 0.1265], ["Cu", "8c", 0.309, 0.309, 0.309]], "relaxed_in": "r²SCAN", "starting_structure": "a calculated one from the Alexandria database"}, "ground_state": {"method": "r²SCAN", "program": "our DFT code", "energy_above_hull_meV_per_atom": 95, "magnetic_order": "none"}, "notes_on_the_results": {"notes": ["Within 1.5 eV of the Fermi level the density of states, per eV and atom and averaged over about 0.1 eV, is highest (2.37) at −1.10 eV. Within 1.5 eV of the Fermi level it is lowest (0.073) at +0.20 eV.", "The rest of the states lies in shells that aren't named, such as most elements' outer s, or in no orbital, as between the atoms. At the Fermi level it is so large that the named shells are a poor description. Most metals' empty p shells aren't projected on, so their neighbours' counts and shares take in part of that weight."]}, "run_times": {"this_property": ["Our DFT code, r²SCAN single point with density of states, 2 runs (11 atoms, 7×7×7 k-mesh, 12×12×12 k-mesh for the density of states): 17 to 18 s each on 16 vCPUs (AMD EPYC).", "Of these, the runs added for the analysis of the shells (methods run: r²SCAN) used 4.8 vCPU-minutes.", "Of these, the runs added for the analysis of the Fermi level (methods run: r²SCAN) used 4.5 vCPU-minutes.", "A calculation may also rest on runs that weren't added for it."]}}